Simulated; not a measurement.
{"series": "the passivants of one O vacancy (at O38, a vacancy of O) in a stack of amorphous La₂O₃ on amorphous SiO₂, by the passivant", "what_changes": "the passivant", "about": "These values are gathered from the members' own records, and the series may have further members that aren't given here. A pair of members is compared in the methods that have both. The methods disagree on it if two put it in opposite orders, each by more than any stated margin, and it's otherwise too close to tell if one is within that margin. Signs are counted likewise. A percentage is null where the mean size is within the margin. Agreement between methods doesn't show that they're right.", "quantities": [{"quantity": "the binding energy against the free atoms or radicals, in eV, with the Fermi level at mid-gap in amorphous La₂O₃", "methods_and_checks": ["Plane-wave PAW DFT, with waves that fade out about a cutoff of 510 eV and end at 561, the one k-point (¼, ¼, ¼) and 0.01 eV of Gaussian smearing. The meta-GGA r²SCAN and the screened hybrid HSE06 each relaxed all the atoms, at a fixed lattice. The learned potential PET-MAD proposed the forms. Each defect is in its lowest held charge, and a group such as OH is whole unless a note says otherwise. A layer's band edges are calculated apart, in the same functional on a k-mesh, and lined up by the potential at its inner atoms. They are the bulk material's, and lack a thin layer's confinement, though a monolayer's are those of the lone sheet. A crystal's have r²SCAN's shift from spin–orbit coupling, which nothing else has, and a glass's lie in the tails of its bands. Against 10 measured activation energies of H₂'s reaction with dangling bonds and of the H's loss, with zero-point terms, HSE06 was 0.35 eV off on average (16% of their size). That missed our marks, but beat predicting no change between like cases. The others' mean misses were: HISS 0.36 eV (17%), r²SCAN 0.39 eV (18%). At the Si and Ge of a channel, its barriers counted from H₂ in the gas were on average 0.33 eV too low (21%), and its energies to free an H atom 0.48 eV too high (18%). Some of the measured barriers count from H₂ dissolved in the oxide, which could move that first error by 0.1 eV (6%) either way. Those are all in Si, SiGe, SiC or SiO₂, and no other material's, passivant's or step's energy was checked. r²SCAN's anharmonic X–H stretches were on average 2.6% from 12 measured ones, some of them on free surfaces. That failed our check, as it did no better between like cases than predicting no change. Against 10 measured levels of dangling bonds at Si and SiC under SiO₂, HSE06 was 0.58 eV off on average (28% of the gap). That failed our check, as it did no better between like cases than predicting no change. On Si its +1/0 levels were on average 0.31 eV too low (28%), and its 0/−1 levels 0.13 eV too high (12%). On SiC those of a C adatom over a second-layer C, which may not be the measured centre, were 2.01 eV too high (62%). Against 46 measured levels of main-group defects in bulk crystals, placed in the middle of such stacks' channels, HSE06 gave a value for 43, and was 0.13 eV off on average (7% of the gap). That missed our marks, but beat predicting no change between like cases. Against 24 measured levels of transition metals placed likewise, HSE06 was 0.18 eV off on average (13% of the gap). That passed our check. Against 9 measured levels in insulators, which are less surely assigned, HSE06 gave a value for 7, and was 0.54 eV off on average (8% of the insulator's calculated gap), mostly too low. That missed our marks, but beat predicting no change between like cases. Against 36 measured valence offsets at insulators, HSE06 was 0.73 eV off on average (36% of their size), mostly too low. That missed our marks, but beat predicting no change between like cases. HSE06's isotropic hyperfine couplings were a median of 22% from 9 measured ones. That missed our marks, but beat predicting no change between like cases."], "members": [{"member": "2 H", "note": "At mid-gap HSE06 has the charge +2 when bare, and +4 with the passivant. In HSE06's charge +4 the passivant has left the vacancy's neighbours, and bonds only to O190 and O45. The vacancy has itself moved or spread, so that charge's energies and levels include a rearrangement. In HSE06's charge +2 the passivant has left the vacancy's neighbours, and bonds only to O190 and O63. That charge's energies and levels are those of the open vacancy with the passivant beside it. This site's other passivants may count from the higher form, so their energies needn't compare with these. Bare: In HSE06's charge +2 every held start rebonded, so that the defect left the site at which it was made, or spread into the glass. A level to a charge that stayed includes that rearrangement, which needn't be undone when the carrier returns. Bare: In r²SCAN charge +1 lies 1.14 eV lower, by its relaxation alone, once the defect has moved to a site nearby, which isn't counted here. Bare: In HSE06 the far atoms' potential fits the model of charge +2 poorly, so its correction is less sure. With the passivant: In HSE06's charge +4 every held start rebonded, so that the defect left the site at which it was made, or spread into the glass. A level to a charge that stayed includes that rearrangement, which needn't be undone when the carrier returns. With the passivant: In charge +1 the atoms ended in different forms in HSE06 and r²SCAN, so part of their difference is one of structure. With the passivant: In HSE06 the far atoms' potential fits the model of charge +4 poorly, so its correction is less sure.", "HSE06": 6.24, "HISS": 6.68, "r²SCAN": 5.77}, {"member": "H", "note": "At mid-gap HSE06 has the charge +2 when bare, and +3 with the passivant. In HSE06's charge +3 the passivant has left the vacancy's neighbours, and bonds only to O45. The vacancy has itself moved or spread, so that charge's energies and levels include a rearrangement. In HSE06's charge +1 the passivant has left the vacancy's neighbours, and bonds only to O190. That charge's energies and levels are those of the open vacancy with the passivant beside it. This site's other passivants may count from the higher form, so their energies needn't compare with these. Bare: In HSE06's charge +2 every held start rebonded, so that the defect left the site at which it was made, or spread into the glass. A level to a charge that stayed includes that rearrangement, which needn't be undone when the carrier returns. Bare: In r²SCAN charge +1 lies 1.14 eV lower, by its relaxation alone, once the defect has moved to a site nearby, which isn't counted here. Bare: In HSE06 the far atoms' potential fits the model of charge +2 poorly, so its correction is less sure. With the passivant: In HSE06's charge +3 every held start rebonded, so that the defect left the site at which it was made, or spread into the glass. A level to a charge that stayed includes that rearrangement, which needn't be undone when the carrier returns. With the passivant: In HSE06 the far atoms' potential fits the model of charge +3 poorly, so its correction is less sure.", "HSE06": 3.31, "HISS": 3.54, "r²SCAN": 3.09}], "agreement": {"margin": 0.05, "all methods": {"on_each_member's_sign": {"agree": 2, "disagree": 0}, "on_each_pair's_order": {"agree": 1, "disagree": 0}}, "HISS against HSE06": {"on_each_member's_sign": {"agree": 2, "disagree": 0}, "on_each_pair's_order": {"agree": 1, "disagree": 0}, "mean_difference": 0.335, "mean_absolute_difference_as_percent_of_the_mean_size": 7.0, "mean_absolute_difference_in_changes_between_members_as_percent_of_their_mean_size": 7.2}, "r²SCAN against HSE06": {"on_each_member's_sign": {"agree": 2, "disagree": 0}, "on_each_pair's_order": {"agree": 1, "disagree": 0}, "mean_difference": -0.345, "mean_absolute_difference_as_percent_of_the_mean_size": 7.2, "mean_absolute_difference_in_changes_between_members_as_percent_of_their_mean_size": 8.5}}}, {"quantity": "the energy that passivation takes up, in eV, with atoms exchanged with their elements and the Fermi level at mid-gap in amorphous La₂O₃"}, {"quantity": "the level +1/0 with the passivant, in eV over the valence edge of amorphous La₂O₃", "methods_and_checks": ["Plane-wave PAW DFT, with waves that fade out about a cutoff of 510 eV and end at 561, the one k-point (¼, ¼, ¼) and 0.01 eV of Gaussian smearing. The meta-GGA r²SCAN and the screened hybrid HSE06 each relaxed all the atoms, at a fixed lattice. The learned potential PET-MAD proposed the forms. Each defect is in its lowest held charge, and a group such as OH is whole unless a note says otherwise. A layer's band edges are calculated apart, in the same functional on a k-mesh, and lined up by the potential at its inner atoms. They are the bulk material's, and lack a thin layer's confinement, though a monolayer's are those of the lone sheet. A crystal's have r²SCAN's shift from spin–orbit coupling, which nothing else has, and a glass's lie in the tails of its bands. Against 10 measured activation energies of H₂'s reaction with dangling bonds and of the H's loss, with zero-point terms, HSE06 was 0.35 eV off on average (16% of their size). That missed our marks, but beat predicting no change between like cases. The others' mean misses were: HISS 0.36 eV (17%), r²SCAN 0.39 eV (18%). At the Si and Ge of a channel, its barriers counted from H₂ in the gas were on average 0.33 eV too low (21%), and its energies to free an H atom 0.48 eV too high (18%). Some of the measured barriers count from H₂ dissolved in the oxide, which could move that first error by 0.1 eV (6%) either way. Those are all in Si, SiGe, SiC or SiO₂, and no other material's, passivant's or step's energy was checked. r²SCAN's anharmonic X–H stretches were on average 2.6% from 12 measured ones, some of them on free surfaces. That failed our check, as it did no better between like cases than predicting no change. Against 10 measured levels of dangling bonds at Si and SiC under SiO₂, HSE06 was 0.58 eV off on average (28% of the gap). That failed our check, as it did no better between like cases than predicting no change. On Si its +1/0 levels were on average 0.31 eV too low (28%), and its 0/−1 levels 0.13 eV too high (12%). On SiC those of a C adatom over a second-layer C, which may not be the measured centre, were 2.01 eV too high (62%). Against 46 measured levels of main-group defects in bulk crystals, placed in the middle of such stacks' channels, HSE06 gave a value for 43, and was 0.13 eV off on average (7% of the gap). That missed our marks, but beat predicting no change between like cases. Against 24 measured levels of transition metals placed likewise, HSE06 was 0.18 eV off on average (13% of the gap). That passed our check. Against 9 measured levels in insulators, which are less surely assigned, HSE06 gave a value for 7, and was 0.54 eV off on average (8% of the insulator's calculated gap), mostly too low. That missed our marks, but beat predicting no change between like cases. Against 36 measured valence offsets at insulators, HSE06 was 0.73 eV off on average (36% of their size), mostly too low. That missed our marks, but beat predicting no change between like cases. HSE06's isotropic hyperfine couplings were a median of 22% from 9 measured ones. That missed our marks, but beat predicting no change between like cases."], "members": [{"member": "2 H", "note": "In HSE06 these two charges are never the lowest together. In HSE06's charge +4 the passivant has left the vacancy's neighbours, and bonds only to O190 and O45. The vacancy has itself moved or spread, so that charge's energies and levels include a rearrangement. In HSE06's charge +2 the passivant has left the vacancy's neighbours, and bonds only to O190 and O63. That charge's energies and levels are those of the open vacancy with the passivant beside it. This site's other passivants may count from the higher form, so their energies needn't compare with these. Bare: In HSE06's charge +2 every held start rebonded, so that the defect left the site at which it was made, or spread into the glass. A level to a charge that stayed includes that rearrangement, which needn't be undone when the carrier returns. Bare: In r²SCAN charge +1 lies 1.14 eV lower, by its relaxation alone, once the defect has moved to a site nearby, which isn't counted here. Bare: In HSE06 the far atoms' potential fits the model of charge +2 poorly, so its correction is less sure. With the passivant: In HSE06's charge +4 every held start rebonded, so that the defect left the site at which it was made, or spread into the glass. A level to a charge that stayed includes that rearrangement, which needn't be undone when the carrier returns. With the passivant: In charge +1 the atoms ended in different forms in HSE06 and r²SCAN, so part of their difference is one of structure. With the passivant: In HSE06 the far atoms' potential fits the model of charge +4 poorly, so its correction is less sure.", "HSE06": 0.25, "HISS": 0.58, "TASK": -0.52, "r²SCAN": -0.44}, {"member": "H", "note": "In HSE06 these two charges are never the lowest together. In HSE06's charge +3 the passivant has left the vacancy's neighbours, and bonds only to O45. The vacancy has itself moved or spread, so that charge's energies and levels include a rearrangement. In HSE06's charge +1 the passivant has left the vacancy's neighbours, and bonds only to O190. That charge's energies and levels are those of the open vacancy with the passivant beside it. This site's other passivants may count from the higher form, so their energies needn't compare with these. Bare: In HSE06's charge +2 every held start rebonded, so that the defect left the site at which it was made, or spread into the glass. A level to a charge that stayed includes that rearrangement, which needn't be undone when the carrier returns. Bare: In r²SCAN charge +1 lies 1.14 eV lower, by its relaxation alone, once the defect has moved to a site nearby, which isn't counted here. Bare: In HSE06 the far atoms' potential fits the model of charge +2 poorly, so its correction is less sure. With the passivant: In HSE06's charge +3 every held start rebonded, so that the defect left the site at which it was made, or spread into the glass. A level to a charge that stayed includes that rearrangement, which needn't be undone when the carrier returns. With the passivant: In HSE06 the far atoms' potential fits the model of charge +3 poorly, so its correction is less sure.", "HSE06": 4.45, "HISS": 4.96, "TASK": 3.87, "r²SCAN": 3.57}], "agreement": {"margin": 0.05, "HISS against HSE06": {"on_each_member's_sign": {"agree": 2, "disagree": 0}, "on_each_pair's_order": {"agree": 1, "disagree": 0}, "mean_difference": 0.42, "mean_absolute_difference_as_percent_of_the_mean_size": 17.9, "mean_absolute_difference_in_changes_between_members_as_percent_of_their_mean_size": 4.3}, "TASK against HSE06": {"on_each_member's_sign": {"agree": 1, "disagree": 1}, "on_each_pair's_order": {"agree": 1, "disagree": 0}, "mean_difference": -0.675, "mean_absolute_difference_as_percent_of_the_mean_size": 28.7, "mean_absolute_difference_in_changes_between_members_as_percent_of_their_mean_size": 4.5}, "r²SCAN against HSE06": {"on_each_member's_sign": {"agree": 1, "disagree": 1}, "on_each_pair's_order": {"agree": 1, "disagree": 0}, "mean_difference": -0.785, "mean_absolute_difference_as_percent_of_the_mean_size": 33.4, "mean_absolute_difference_in_changes_between_members_as_percent_of_their_mean_size": 4.5}}}]}